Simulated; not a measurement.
{"formula": "Ta2Te", "space_group": "P4/nmm", "property": "electric field gradients and quadrupole couplings", "method": {"name": "r²SCAN+rVV10", "program": "dft", "known_error": "In our tests on 74 crystals, 83 quadrupole couplings of various elements lay typically 10% from the measured ones, and within 25% four times in five, though small ones can be far off."}, "notes": ["The gradients are for atoms at rest. Vzz is the tensor's principal value of largest size. A coupling is the size of eQVzz/h, for the isotope's tabulated quadrupole moment Q (Stone, IAEA, INDC(NDS)-0833, 2021). A site's number counts its element's sites in the structure's order.", "Spin–orbit coupling is left out, which can move the gradients at and beside Ta and Te. In our tests it moved some heavy elements' by next to nothing, and Bi's in Bi₂Se₃ by over half."], "caution": "Some of these results are doubtful; see the notes after them.", "structure": {"origin_choice": 2, "cell": {"a": 3.447, "c": 10.876}, "sites": [["Ta", "2c", 0.25, 0.25, 0.0704], ["Ta", "2c", 0.25, 0.25, 0.7891], ["Te", "2c", 0.25, 0.25, 0.3513]], "relaxed_in": "r²SCAN+rVV10", "starting_structure": "a calculated one, made by putting other elements into a structure from the Materials Project or the Crystallography Open Database and relaxing it with the learned potential PET-OMat"}, "values": {"sites": {"Ta1": {"Vzz_1e21_V_per_m2": 13.7, "asymmetry": 0.0, "Vzz_axis": "along c (along its bonds to Ta and Te)", "isotope": "181Ta", "quadrupole_coupling_size_MHz": 1052, "highest_NQR_line_MHz": 225}, "Ta2": {"Vzz_1e21_V_per_m2": -2.33, "asymmetry": 0.0, "Vzz_axis": "along c (towards a neighbouring Ta)", "isotope": "181Ta", "quadrupole_coupling_size_MHz": 179, "highest_NQR_line_MHz": 38.3}, "Te": {"Vzz_1e21_V_per_m2": 5.12, "asymmetry": 0.0}}}, "ground_state": {"method": "r²SCAN+rVV10", "program": "dft", "energy_above_hull_meV_per_atom": 2, "magnetic_order": "none"}, "notes_on_the_results": {"notes": ["By Löwdin's projections, Ta1's d orbitals hold 4.09 electrons, and dxy + dx²−y² − (dxz + dyz)/2 − dz² is +0.03, with z along the axis of Vzz; Ta2's d orbitals hold 4.18 electrons, and dxy + dx²−y² − (dxz + dyz)/2 − dz² is −0.15, with z along the axis of Vzz. These counts move charge from anions to cations, so they compare only between sites with like neighbours, and to about 0.03 electron. A positive imbalance makes Vzz more positive, but uneven p orbitals, which aren't counted, often outweigh it.", "At Te, a coarser mesh of k-points may change the gradient by up to a quarter, or by 0.04 × 10²¹ V/m² where it is small."]}, "run_times": {"this_property": ["r²SCAN+rVV10 single point with electric field gradients (6 atoms, 3,240 k-points): 10 s on 16 vCPUs (AMD EPYC).", "r²SCAN+rVV10 single point with electric field gradients (6 atoms, 1,352 k-points): 14 s on 4 vCPUs (AMD EPYC).", "r²SCAN+rVV10 single point (6 atoms, 726 k-points): 13 s on 4 vCPUs (AMD EPYC).", "Together these used 4.5 vCPU-minutes."]}}